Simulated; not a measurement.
{"series": "the step Si–Si + H₂ → Si–H + H–Si, at the O vacancy of amorphous SiO₂ in a stack of orthorhombic HfO₂(100) on amorphous SiO₂, by its depth at interface 1, orthorhombic HfO₂(100) under amorphous SiO₂", "what_changes": "its depth, and with it the local bonds and strain, which differ from site to site", "about": "These values are gathered from the members' own records, and the series may have further members that aren't given here. A pair of members is compared in the methods that have both. The methods disagree on it if two put it in opposite orders, each by more than any stated margin, and it's otherwise too close to tell if one is within that margin. Signs are counted likewise. A percentage is null where the mean size is within the margin. Agreement between methods doesn't show that they're right.", "quantities": [{"quantity": "the barrier from the start, in eV", "methods_and_checks": ["Plane-wave PAW DFT, with waves that fade out about a cutoff of 510 eV and end at 561, the one k-point (¼, ¼, ¼) and 0.01 eV of Gaussian smearing. A learned potential proposed each route, and r²SCAN and HSE06 each relaxed its ends and its elastic band, unless a member's note says otherwise. The other hybrids are single points on HSE06's path, and the other functionals on r²SCAN's. Each member has its own lowest route, so the partner atoms can differ, as well as what the series changes. A route has a start and an end. Each is this route's own local minimum, with the reactants or the products side by side, and their lowest form can lie well under it. A site alone was relaxed once from the clean stack's structure, with no search for lower forms. Against 10 measured activation energies of H₂'s reaction with dangling bonds and of the H's loss, with zero-point terms, HSE06 was 0.35 eV off on average (16% of their size). That missed our marks, but beat predicting no change between like cases. The others' mean misses were: HISS 0.36 eV (17%), r²SCAN 0.39 eV (18%). At the Si and Ge of a channel, its barriers counted from H₂ in the gas were on average 0.33 eV too low (21%), and its energies to free an H atom 0.48 eV too high (18%). Some of the measured barriers count from H₂ dissolved in the oxide, which could move that first error by 0.1 eV (6%) either way. Those are all in Si, SiGe, SiC or SiO₂, and no other material's, passivant's or step's energy was checked."], "members": [{"member": "at a depth of 1.9 Å (O254, which was bonded to four O)", "note": "In HSE06 and r²SCAN an atom over 5 Å away moves by over 0.4 Å between the ends, so the energies may include a change in the stack itself. In r²SCAN another route's end, with the products placed otherwise, lies 0.10 eV under this one's, so the barrier from there is that much higher.", "HSE06": 2.41, "HISS": 2.55, "r²SCAN": 2.38, "r²SCAN+rVV10": 2.39, "RPBE": 2.5}, {"member": "at a depth of 5.0 Å (O149, which was bonded to four O)", "note": "In HSE06 and r²SCAN an atom over 5 Å away moves by over 0.4 Å between the ends, so the energies may include a change in the stack itself.", "HSE06": 2.11, "HISS": 2.24, "r²SCAN": 2.01, "r²SCAN+rVV10": 2.0, "RPBE": 2.14}], "agreement": {"margin": 0.05, "all methods": {"on_each_member's_sign": {"agree": 2, "disagree": 0}, "on_each_pair's_order": {"agree": 1, "disagree": 0}}, "HISS against HSE06": {"on_each_member's_sign": {"agree": 2, "disagree": 0}, "on_each_pair's_order": {"agree": 1, "disagree": 0}, "mean_difference": 0.135, "mean_absolute_difference_as_percent_of_the_mean_size": 6.0, "mean_absolute_difference_in_changes_between_members_as_percent_of_their_mean_size": 3.3}, "r²SCAN against HSE06": {"on_each_member's_sign": {"agree": 2, "disagree": 0}, "on_each_pair's_order": {"agree": 1, "disagree": 0}, "mean_difference": -0.065, "mean_absolute_difference_as_percent_of_the_mean_size": 2.9, "mean_absolute_difference_in_changes_between_members_as_percent_of_their_mean_size": 23.3}, "r²SCAN+rVV10 against HSE06": {"on_each_member's_sign": {"agree": 2, "disagree": 0}, "on_each_pair's_order": {"agree": 1, "disagree": 0}, "mean_difference": -0.065, "mean_absolute_difference_as_percent_of_the_mean_size": 2.9, "mean_absolute_difference_in_changes_between_members_as_percent_of_their_mean_size": 30.0}, "RPBE against HSE06": {"on_each_member's_sign": {"agree": 2, "disagree": 0}, "on_each_pair's_order": {"agree": 1, "disagree": 0}, "mean_difference": 0.06, "mean_absolute_difference_as_percent_of_the_mean_size": 2.7, "mean_absolute_difference_in_changes_between_members_as_percent_of_their_mean_size": 20.0}}}, {"quantity": "the reverse barrier, in eV", "methods_and_checks": ["Plane-wave PAW DFT, with waves that fade out about a cutoff of 510 eV and end at 561, the one k-point (¼, ¼, ¼) and 0.01 eV of Gaussian smearing. A learned potential proposed each route, and r²SCAN and HSE06 each relaxed its ends and its elastic band, unless a member's note says otherwise. The other hybrids are single points on HSE06's path, and the other functionals on r²SCAN's. Each member has its own lowest route, so the partner atoms can differ, as well as what the series changes. A route has a start and an end. Each is this route's own local minimum, with the reactants or the products side by side, and their lowest form can lie well under it. A site alone was relaxed once from the clean stack's structure, with no search for lower forms. Against 10 measured activation energies of H₂'s reaction with dangling bonds and of the H's loss, with zero-point terms, HSE06 was 0.35 eV off on average (16% of their size). That missed our marks, but beat predicting no change between like cases. The others' mean misses were: HISS 0.36 eV (17%), r²SCAN 0.39 eV (18%). At the Si and Ge of a channel, its barriers counted from H₂ in the gas were on average 0.33 eV too low (21%), and its energies to free an H atom 0.48 eV too high (18%). Some of the measured barriers count from H₂ dissolved in the oxide, which could move that first error by 0.1 eV (6%) either way. Those are all in Si, SiGe, SiC or SiO₂, and no other material's, passivant's or step's energy was checked."], "members": [{"member": "at a depth of 1.9 Å (O254, which was bonded to four O)", "note": "In HSE06 and r²SCAN an atom over 5 Å away moves by over 0.4 Å between the ends, so the energies may include a change in the stack itself. In r²SCAN another route's end, with the products placed otherwise, lies 0.10 eV under this one's, so the barrier from there is that much higher.", "HSE06": 2.05, "HISS": 2.26, "r²SCAN": 1.97, "r²SCAN+rVV10": 1.95, "RPBE": 1.78}, {"member": "at a depth of 5.0 Å (O149, which was bonded to four O)", "note": "In HSE06 and r²SCAN an atom over 5 Å away moves by over 0.4 Å between the ends, so the energies may include a change in the stack itself.", "HSE06": 2.81, "HISS": 3.02, "r²SCAN": 2.83, "r²SCAN+rVV10": 2.84, "RPBE": 2.77}], "agreement": {"margin": 0.05, "all methods": {"on_each_member's_sign": {"agree": 2, "disagree": 0}, "on_each_pair's_order": {"agree": 1, "disagree": 0}}, "HISS against HSE06": {"on_each_member's_sign": {"agree": 2, "disagree": 0}, "on_each_pair's_order": {"agree": 1, "disagree": 0}, "mean_difference": 0.21, "mean_absolute_difference_as_percent_of_the_mean_size": 8.6, "mean_absolute_difference_in_changes_between_members_as_percent_of_their_mean_size": 0.0}, "r²SCAN against HSE06": {"on_each_member's_sign": {"agree": 2, "disagree": 0}, "on_each_pair's_order": {"agree": 1, "disagree": 0}, "mean_difference": -0.03, "mean_absolute_difference_as_percent_of_the_mean_size": 2.1, "mean_absolute_difference_in_changes_between_members_as_percent_of_their_mean_size": 13.2}, "r²SCAN+rVV10 against HSE06": {"on_each_member's_sign": {"agree": 2, "disagree": 0}, "on_each_pair's_order": {"agree": 1, "disagree": 0}, "mean_difference": -0.035, "mean_absolute_difference_as_percent_of_the_mean_size": 2.7, "mean_absolute_difference_in_changes_between_members_as_percent_of_their_mean_size": 17.1}, "RPBE against HSE06": {"on_each_member's_sign": {"agree": 2, "disagree": 0}, "on_each_pair's_order": {"agree": 1, "disagree": 0}, "mean_difference": -0.155, "mean_absolute_difference_as_percent_of_the_mean_size": 6.4, "mean_absolute_difference_in_changes_between_members_as_percent_of_their_mean_size": 30.3}}}, {"quantity": "the reaction energy, in eV", "methods_and_checks": ["Plane-wave PAW DFT, with waves that fade out about a cutoff of 510 eV and end at 561, the one k-point (¼, ¼, ¼) and 0.01 eV of Gaussian smearing. A learned potential proposed each route, and r²SCAN and HSE06 each relaxed its ends and its elastic band, unless a member's note says otherwise. The other hybrids are single points on HSE06's path, and the other functionals on r²SCAN's. Each member has its own lowest route, so the partner atoms can differ, as well as what the series changes. A route has a start and an end. Each is this route's own local minimum, with the reactants or the products side by side, and their lowest form can lie well under it. A site alone was relaxed once from the clean stack's structure, with no search for lower forms. Against 10 measured activation energies of H₂'s reaction with dangling bonds and of the H's loss, with zero-point terms, HSE06 was 0.35 eV off on average (16% of their size). That missed our marks, but beat predicting no change between like cases. The others' mean misses were: HISS 0.36 eV (17%), r²SCAN 0.39 eV (18%). At the Si and Ge of a channel, its barriers counted from H₂ in the gas were on average 0.33 eV too low (21%), and its energies to free an H atom 0.48 eV too high (18%). Some of the measured barriers count from H₂ dissolved in the oxide, which could move that first error by 0.1 eV (6%) either way. Those are all in Si, SiGe, SiC or SiO₂, and no other material's, passivant's or step's energy was checked."], "members": [{"member": "at a depth of 1.9 Å (O254, which was bonded to four O)", "note": "In HSE06 and r²SCAN an atom over 5 Å away moves by over 0.4 Å between the ends, so the energies may include a change in the stack itself. In r²SCAN another route's end, with the products placed otherwise, lies 0.10 eV under this one's, so the barrier from there is that much higher.", "HSE06": 0.37, "HISS": 0.29, "r²SCAN": 0.42, "r²SCAN+rVV10": 0.44, "RPBE": 0.72}, {"member": "at a depth of 5.0 Å (O149, which was bonded to four O)", "note": "In HSE06 and r²SCAN an atom over 5 Å away moves by over 0.4 Å between the ends, so the energies may include a change in the stack itself.", "HSE06": -0.7, "HISS": -0.78, "r²SCAN": -0.82, "r²SCAN+rVV10": -0.84, "RPBE": -0.63}], "agreement": {"margin": 0.05, "all methods": {"on_each_member's_sign": {"agree": 2, "disagree": 0}, "on_each_pair's_order": {"agree": 1, "disagree": 0}}, "HISS against HSE06": {"on_each_member's_sign": {"agree": 2, "disagree": 0}, "on_each_pair's_order": {"agree": 1, "disagree": 0}, "mean_difference": -0.08, "mean_absolute_difference_as_percent_of_the_mean_size": 15.0, "mean_absolute_difference_in_changes_between_members_as_percent_of_their_mean_size": 0.0}, "r²SCAN against HSE06": {"on_each_member's_sign": {"agree": 2, "disagree": 0}, "on_each_pair's_order": {"agree": 1, "disagree": 0}, "mean_difference": -0.035, "mean_absolute_difference_as_percent_of_the_mean_size": 15.9, "mean_absolute_difference_in_changes_between_members_as_percent_of_their_mean_size": 15.9}, "r²SCAN+rVV10 against HSE06": {"on_each_member's_sign": {"agree": 2, "disagree": 0}, "on_each_pair's_order": {"agree": 1, "disagree": 0}, "mean_difference": -0.035, "mean_absolute_difference_as_percent_of_the_mean_size": 19.6, "mean_absolute_difference_in_changes_between_members_as_percent_of_their_mean_size": 19.6}, "RPBE against HSE06": {"on_each_member's_sign": {"agree": 2, "disagree": 0}, "on_each_pair's_order": {"agree": 1, "disagree": 0}, "mean_difference": 0.21, "mean_absolute_difference_as_percent_of_the_mean_size": 39.3, "mean_absolute_difference_in_changes_between_members_as_percent_of_their_mean_size": 26.2}}}, {"quantity": "the top's height over the separated reactants, with the site neutral, any molecule in the gas and any carrier at the band edge of orthorhombic HfO₂, in eV", "methods_and_checks": ["Plane-wave PAW DFT, with waves that fade out about a cutoff of 510 eV and end at 561, the one k-point (¼, ¼, ¼) and 0.01 eV of Gaussian smearing. A learned potential proposed each route, and r²SCAN and HSE06 each relaxed its ends and its elastic band, unless a member's note says otherwise. The other hybrids are single points on HSE06's path, and the other functionals on r²SCAN's. Each member has its own lowest route, so the partner atoms can differ, as well as what the series changes. A route has a start and an end. Each is this route's own local minimum, with the reactants or the products side by side, and their lowest form can lie well under it. A site alone was relaxed once from the clean stack's structure, with no search for lower forms. Against 10 measured activation energies of H₂'s reaction with dangling bonds and of the H's loss, with zero-point terms, HSE06 was 0.35 eV off on average (16% of their size). That missed our marks, but beat predicting no change between like cases. The others' mean misses were: HISS 0.36 eV (17%), r²SCAN 0.39 eV (18%). At the Si and Ge of a channel, its barriers counted from H₂ in the gas were on average 0.33 eV too low (21%), and its energies to free an H atom 0.48 eV too high (18%). Some of the measured barriers count from H₂ dissolved in the oxide, which could move that first error by 0.1 eV (6%) either way. Those are all in Si, SiGe, SiC or SiO₂, and no other material's, passivant's or step's energy was checked."], "members": [{"member": "at a depth of 1.9 Å (O254, which was bonded to four O)", "note": "In HSE06 and r²SCAN an atom over 5 Å away moves by over 0.4 Å between the ends, so the energies may include a change in the stack itself. In r²SCAN another route's end, with the products placed otherwise, lies 0.10 eV under this one's, so the barrier from there is that much higher.", "HSE06": 2.64, "HISS": 2.73, "r²SCAN": 2.53, "r²SCAN+rVV10": 2.41, "RPBE": 3.0}, {"member": "at a depth of 5.0 Å (O149, which was bonded to four O)", "note": "In HSE06 and r²SCAN an atom over 5 Å away moves by over 0.4 Å between the ends, so the energies may include a change in the stack itself.", "HSE06": 2.15, "HISS": 2.27, "r²SCAN": 2.01, "r²SCAN+rVV10": 1.91, "RPBE": 2.31}], "agreement": {"margin": 0.05, "all methods": {"on_each_member's_sign": {"agree": 2, "disagree": 0}, "on_each_pair's_order": {"agree": 1, "disagree": 0}}, "HISS against HSE06": {"on_each_member's_sign": {"agree": 2, "disagree": 0}, "on_each_pair's_order": {"agree": 1, "disagree": 0}, "mean_difference": 0.105, "mean_absolute_difference_as_percent_of_the_mean_size": 4.4, "mean_absolute_difference_in_changes_between_members_as_percent_of_their_mean_size": 6.1}, "r²SCAN against HSE06": {"on_each_member's_sign": {"agree": 2, "disagree": 0}, "on_each_pair's_order": {"agree": 1, "disagree": 0}, "mean_difference": -0.125, "mean_absolute_difference_as_percent_of_the_mean_size": 5.2, "mean_absolute_difference_in_changes_between_members_as_percent_of_their_mean_size": 6.1}, "r²SCAN+rVV10 against HSE06": {"on_each_member's_sign": {"agree": 2, "disagree": 0}, "on_each_pair's_order": {"agree": 1, "disagree": 0}, "mean_difference": -0.235, "mean_absolute_difference_as_percent_of_the_mean_size": 9.8, "mean_absolute_difference_in_changes_between_members_as_percent_of_their_mean_size": 2.0}, "RPBE against HSE06": {"on_each_member's_sign": {"agree": 2, "disagree": 0}, "on_each_pair's_order": {"agree": 1, "disagree": 0}, "mean_difference": 0.26, "mean_absolute_difference_as_percent_of_the_mean_size": 10.9, "mean_absolute_difference_in_changes_between_members_as_percent_of_their_mean_size": 40.8}}}]}